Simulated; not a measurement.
{"material": "BaTiO₃/K₀.₅Ag₀.₅Ta₀.₅Nb₀.₅O₃ on K₀.₅Ag₀.₅Ta₀.₅Nb₀.₅O₃(001)", "family": "junctions of perovskite oxides", "design": {"substrate": "K0.5Ag0.5Ta0.5Nb0.5O3", "face": "001", "first": "BaTiO3", "second": "K0.5Ag0.5Ta0.5Nb0.5O3"}, "junction": "BaTiO₃/K₀.₅Ag₀.₅Ta₀.₅Nb₀.₅O₃ on K₀.₅Ag₀.₅Ta₀.₅Nb₀.₅O₃(001)", "structure": "perovskite", "substrate": "K₀.₅Ag₀.₅Ta₀.₅Nb₀.₅O₃", "face": "(001)", "method": {"program": "dft", "version": "0.2.0 for most permittivities and relaxations of superlattices", "settings": "PAW at 520 eV. Each layer is relaxed in r²SCAN as a strained bulk crystal. Its band edges are those of a dielectric-dependent hybrid, which is PBE0 with its share of exact exchange set once to the inverse of the layer's electronic permittivity in r²SCAN. r²SCAN adds the shifts from a finer k-mesh and from spin–orbit coupling. The potentials at the atoms of an r²SCAN superlattice line up the two layers, whose middles are held while the interfaces relax, and the barriers are the mean of its two interfaces'."}, "check_against_measurements": {"summary": "The barrier for holes was compared with five measured junctions (Schafranek et al., 2011; Treske et al., 2015; Baniecki et al., 2017; Kim et al., 2019; Hoffmann et al., 2026), which are too few for a verdict. Two of the five are photoemission values that their authors think 0.3 and 0.4 eV too small, and two more junctions were left out since laboratories disagree. Its mean error was 0.58 eV in a value, more than the measured values' mean size of 0.34 eV, and 0.43 eV in a change between two junctions, which beats predicting no change (0.73 eV) only through one of the five. Two barriers calculated as 1.1 eV were measured as 0.16 and 0.30 eV, and one calculated as −0.54 eV as 0.15 eV. HSE06, which hadn't been chosen beforehand, did better on the same five, with 0.37 eV in a value and 0.16 eV in a change. The barrier for electrons did worse than predicting no change, with a mean error of 1.2 eV on six junctions, whose values were derived from valence offsets and gaps, or from tunnelling fits that their authors call underestimates (Kim et al., 2017 and 2019; Cho et al., 2021). Alloys and the gaps are unchecked.", "properties": {"barrier for holes": {"bar": "missed, with too few cases, an error in a change of 0.43 eV, against a bar of 0.35 and 0.73 for predicting no change, and an error in a value of 0.58 eV, against a bar of 0.17", "least_change_taken_as_resolved": "0.75 eV"}}, "failed": {"barrier for electrons": "an error in a change of 0.83 eV, against a bar of 0.13 and 0.27 for predicting no change"}}, "warnings": "An alloy is one small ordered cell, the interfaces are undoped, and the atoms don't vibrate. Whether a layer could be grown, or would relax its strain, separate or take another structure, is untested. Each bulk layer keeps a centre of inversion, so a ferroelectric is calculated unpolarised. The superlattice's free planes can polarise. In five junctions with a titanate, barring their moves in the plane changed the r²SCAN line-up by up to 0.05 eV. Relaxed in the DFT code's r²SCAN, eleven alloys' lattice constants lay from 0.1% below to 0.8% above the interpolated ones, so an alloy's strains can be out by that much. Two B cations in equal amounts are in rock-salt order, whose gap may be far from a random alloy's. The layers share an AO plane at one interface and a BO₂ plane at the other, and the barriers are the mean of the two. Those planes leave no charge even where the cations' valences differ, so any electron gas is left out.", "definitions": "The barrier for electrons is the second layer's conduction edge less the first's, and that for holes is the first's valence edge less the second's. Of the four methods, the last is the result, and the only one that the check against measurements speaks of. The substrate only sets the lattice in the plane. Strain is positive under tension, against a lattice that in an alloy is interpolated linearly between calculated ones.", "barriers_from_the_first_layer_into_the_second_eV": {"r²SCAN": {"electrons": 0.008, "holes": -0.02}, "HSE06": {"electrons": -0.103, "holes": -0.036}, "dielectric-dependent hybrid": {"electrons": -0.033, "holes": 0.012}, "that hybrid with spin–orbit coupling": {"electrons": -0.088, "holes": 0.003}}, "calculated_alignment": "between straddling and staggered, as one barrier is under 0.1 eV", "layers": [{"material": "BaTiO₃", "is_an_ordered_model_of_an_alloy": false, "strains_along_the_cell_vectors_in_the_plane_percent": [-0.85, -0.85], "principal_strains_in_the_plane_percent": [-0.85, -0.85], "strain_along_the_growth_percent": 0.62, "mean_bonds_A": {"Ti–O": 1.99}, "mean_B_O_B_angles_degrees": {"in the plane": 180.0, "across the plane": 180.0}, "electronic_permittivity_r2scan": 6.03, "share_of_exact_exchange": 0.166, "orbitals_of_the_edges_r2scan": {"valence": {"O 2p": 1.0}, "conduction": {"Ti 3d": 1.0}}, "gap_eV": {"r²SCAN": 2.168, "HSE06": 3.224, "dielectric-dependent hybrid": 3.211, "that hybrid with spin–orbit coupling": 3.199}, "structure_before_relaxing_A": {"symbols": ["O", "O", "O", "O", "O", "O", "O", "O", "O", "O", "O", "O", "Ti", "Ti", "Ti", "Ti", "Ba", "Ba", "Ba", "Ba"], "cell": [[5.601, 0.0, 0.0], [0.0, 5.601, 0.0], [0.0, 0.0, 8.029004]], "positions": [[1.260225, 1.540275, -0.200748], [4.060725, 1.260225, 0.200748], [1.540275, 4.340775, -0.200748], [4.340775, 4.060725, 0.200748], [0.280019, 0.0, 2.007251], [2.520481, 2.8005, 2.007251], [1.260225, 1.540275, 4.215249], [4.060725, 1.260225, 3.813754], [1.540275, 4.340775, 4.215249], [4.340775, 4.060725, 3.813754], [-0.280019, 0.0, 6.021753], [3.080519, 2.8005, 6.021753], [0.0, 0.0, 0.0], [2.8005, 2.8005, 0.0], [0.0, 0.0, 4.014502], [2.8005, 2.8005, 4.014502], [2.8005, 0.0, 2.007251], [0.0, 2.8005, 2.007251], [2.8005, 0.0, 6.021753], [0.0, 2.8005, 6.021753]]}, "structure_after_relaxing_A": {"symbols": ["O", "O", "O", "O", "O", "O", "O", "O", "O", "O", "O", "O", "Ti", "Ti", "Ti", "Ti", "Ba", "Ba", "Ba", "Ba"], "cell": [[5.601, 0.0, 0.0], [0.0, 5.601, 0.0], [0.0, 0.0, 8.037874]], "positions": [[1.400261, 1.400269, 8.037843], [4.200761, 1.400231, 3.1e-05], [1.400239, 4.200769, 8.037843], [4.200739, 4.200731, 3.1e-05], [1e-06, 5.3e-05, 2.009469], [2.800499, 2.800553, 2.009469], [1.400261, 1.400269, 4.018968], [4.200761, 1.400231, 4.018906], [1.400239, 4.200769, 4.018968], [4.200739, 4.200731, 4.018906], [5.600999, -5.3e-05, 6.028406], [2.800501, 2.800447, 6.028406], [0.0, 0.0, 0.0], [2.8005, 2.8005, 0.0], [0.0, 0.0, 4.018937], [2.8005, 2.8005, 4.018937], [2.800479, 2.8e-05, 2.009469], [2.1e-05, 2.800528, 2.009469], [2.800521, -2.8e-05, 6.028406], [-2.1e-05, 2.800472, 6.028406]]}}, {"material": "K₀.₅Ag₀.₅Ta₀.₅Nb₀.₅O₃", "is_an_ordered_model_of_an_alloy": true, "strains_along_the_cell_vectors_in_the_plane_percent": [0.0, 0.0], "principal_strains_in_the_plane_percent": [0.0, 0.0], "strain_along_the_growth_percent": 0.56, "mean_bonds_A": {"Ta–O": 1.983, "Nb–O": 1.985}, "mean_B_O_B_angles_degrees": {"in the plane": 179.7, "across the plane": 179.6}, "electronic_permittivity_r2scan": 5.73, "share_of_exact_exchange": 0.175, "orbitals_of_the_edges_r2scan": {"valence": {"O 2p": 0.825, "Ag 4d": 0.174}, "conduction": {"Ta 5d": 0.424, "Nb 4d": 0.569}}, "gap_eV": {"r²SCAN": 2.156, "HSE06": 3.085, "dielectric-dependent hybrid": 3.191, "that hybrid with spin–orbit coupling": 3.114}, "structure_before_relaxing_A": {"symbols": ["O", "O", "O", "O", "O", "O", "O", "O", "O", "O", "O", "O", "Ta", "Nb", "Nb", "Ta", "K", "Ag", "K", "Ag"], "cell": [[5.601, 0.0, 0.0], [0.0, 5.601, 0.0], [0.0, 0.0, 7.921]], "positions": [[1.260225, 1.540275, -0.198025], [4.060725, 1.260225, 0.198025], [1.540275, 4.340775, -0.198025], [4.340775, 4.060725, 0.198025], [0.28005, 0.0, 1.98025], [2.52045, 2.8005, 1.98025], [1.260225, 1.540275, 4.158525], [4.060725, 1.260225, 3.762475], [1.540275, 4.340775, 4.158525], [4.340775, 4.060725, 3.762475], [-0.28005, 0.0, 5.94075], [3.08055, 2.8005, 5.94075], [0.0, 0.0, 0.0], [2.8005, 2.8005, 0.0], [0.0, 0.0, 3.9605], [2.8005, 2.8005, 3.9605], [2.8005, 0.0, 1.98025], [0.0, 2.8005, 1.98025], [2.8005, 0.0, 5.94075], [0.0, 2.8005, 5.94075]]}, "structure_after_relaxing_A": {"symbols": ["O", "O", "O", "O", "O", "O", "O", "O", "O", "O", "O", "O", "Ta", "Nb", "Nb", "Ta", "K", "Ag", "K", "Ag"], "cell": [[5.601, 0.0, 0.0], [0.0, 5.601, 0.0], [8.4e-05, -0.0, 7.965233]], "positions": [[1.400186, 1.399607, 7.962663], [4.199632, 1.398367, -0.00685], [1.401453, 4.202633, 7.972083], [4.200898, 4.201393, 0.00257], [-0.002515, 0.007912, 1.989337], [2.80406, 2.795104, 1.993294], [1.401111, 1.400193, 3.985144], [4.199103, 1.399339, 3.989479], [1.401981, 4.201661, 3.975754], [4.199973, 4.200807, 3.980089], [5.603599, -0.007913, 5.975896], [2.797024, 2.805896, 5.971939], [-0.0, 0.0, -0.0], [2.8005, 2.8005, -0.0], [4.2e-05, -0.0, 3.982617], [2.800542, 2.8005, 3.982617], [2.80056, -9e-06, 1.991278], [1.6e-05, 2.800346, 1.991388], [2.800524, 9e-06, 5.973955], [6.9e-05, 2.800654, 5.973845]]}}], "superlattice": {"thicknesses_A": {"BaTiO₃": 22.1, "K₀.₅Ag₀.₅Ta₀.₅Nb₀.₅O₃": 25.9}, "atoms_held": [1, 3, 6, 8, 11, 14, 17, 20, 23, 26, 29, 31, 34, 36, 39, 42, 45, 48, 51, 53, 56, 59, 63, 66, 70, 73, 76, 79, 82, 85, 89, 92, 95, 98, 102, 105, 108, 111, 115, 118], "structure_before_relaxing_A": {"symbols": ["O", "O", "O", "O", "O", "O", "O", "O", "O", "O", "O", "O", "O", "O", "O", "O", "O", "O", "O", "O", "O", "O", "O", "O", "O", "O", "O", "O", "O", "O", "O", "O", "O", "Ti", "Ti", "Ti", "Ti", "Ti", "Ti", "Ti", "Ti", "Ti", "Ti", "Ti", "Ba", "Ba", "Ba", "Ba", "Ba", "Ba", "Ba", "Ba", "Ba", "Ba", "Ba", "O", "O", "O", "O", "O", "O", "O", "O", "O", "O", "O", "O", "O", "O", "O", "O", "O", "O", "O", "O", "O", "O", "O", "O", "O", "O", "O", "O", "O", "O", "O", "O", "O", "O", "O", "O", "O", "O", "O", "Ta", "Ta", "Ta", "Nb", "Nb", "Nb", "Nb", "Nb", "Nb", "Nb", "Ta", "Ta", "Ta", "K", "K", "K", "Ag", "Ag", "Ag", "K", "K", "K", "K", "Ag", "Ag", "Ag"], "cell": [[5.601, 0.0, 0.0], [0.0, 5.601, 0.0], [0.000273, 0.0, 47.991161]], "positions": [[1.400534, 1.400269, 47.99113], [1.400261, 1.400269, 8.037843], [1.400261, 1.400269, 16.075717], [4.200761, 1.400231, 8.037905], [4.200761, 1.400231, 16.075779], [1.400512, 4.200769, 47.99113], [1.400239, 4.200769, 8.037843], [1.400239, 4.200769, 16.075717], [4.200739, 4.200731, 8.037905], [4.200739, 4.200731, 16.075779], [5.601001, 5.3e-05, 2.009469], [5.601001, 5.3e-05, 10.047343], [5.601001, 5.3e-05, 18.085217], [2.800499, 2.800553, 2.009469], [2.800499, 2.800553, 10.047343], [2.800499, 2.800553, 18.085217], [1.400261, 1.400269, 4.018968], [1.400261, 1.400269, 12.056842], [1.400261, 1.400269, 20.094716], [4.200761, 1.400231, 4.018906], [4.200761, 1.400231, 12.05678], [4.200761, 1.400231, 20.094654], [1.400239, 4.200769, 4.018968], [1.400239, 4.200769, 12.056842], [1.400239, 4.200769, 20.094716], [4.200739, 4.200731, 4.018906], [4.200739, 4.200731, 12.05678], [4.200739, 4.200731, 20.094654], [5.600999, 5.600947, 6.028406], [5.600999, 5.600947, 14.06628], [2.800501, 2.800447, 6.028406], [2.800501, 2.800447, 14.06628], [2.800501, 2.800447, 22.104154], [0.0, -0.0, -0.0], [5.601, -0.0, 8.037874], [5.601, -0.0, 16.075748], [2.8005, 2.8005, 8.037874], [2.8005, 2.8005, 16.075748], [5.601, -0.0, 4.018937], [5.601, -0.0, 12.056811], [5.601, -0.0, 20.094685], [2.8005, 2.8005, 4.018937], [2.8005, 2.8005, 12.056811], [2.8005, 2.8005, 20.094685], [2.800479, 2.8e-05, 2.009469], [2.800479, 2.8e-05, 10.047343], [2.800479, 2.8e-05, 18.085217], [2.1e-05, 2.800528, 2.009469], [5.601021, 2.800528, 10.047343], [5.601021, 2.800528, 18.085217], [2.800521, 5.600972, 6.028406], [2.800521, 5.600972, 14.06628], [5.600979, 2.800472, 6.028406], [5.600979, 2.800472, 14.06628], [5.600979, 2.800472, 22.104154], [1.400123, 1.399607, 24.092892], [1.400207, 1.399607, 32.058125], [1.400291, 1.399607, 40.023358], [4.199653, 1.398367, 24.088612], [4.199737, 1.398367, 32.053845], [4.199821, 1.398367, 40.019078], [4.199905, 1.398367, 47.984311], [1.40139, 4.202633, 24.102312], [1.401474, 4.202633, 32.067545], [1.401558, 4.202633, 40.032778], [4.200919, 4.201393, 24.098032], [4.201003, 4.201393, 32.063265], [4.201087, 4.201393, 40.028498], [4.200898, 4.201393, 0.00257], [5.598506, 0.007912, 26.084799], [5.59859, 0.007912, 34.050032], [5.598674, 0.007912, 42.015265], [2.804081, 2.795104, 26.088756], [2.804165, 2.795104, 34.053989], [2.804249, 2.795104, 42.019222], [1.401132, 1.400193, 28.080606], [1.401216, 1.400193, 36.045839], [1.4013, 1.400193, 44.011072], [4.199124, 1.399339, 28.084941], [4.199208, 1.399339, 36.050174], [4.199292, 1.399339, 44.015407], [1.402002, 4.201661, 28.071216], [1.402086, 4.201661, 36.036449], [1.40217, 4.201661, 44.001682], [4.199994, 4.200807, 28.075551], [4.200078, 4.200807, 36.040784], [4.200162, 4.200807, 44.006017], [0.002536, 5.593087, 22.106125], [0.00262, 5.593087, 30.071358], [0.002704, 5.593087, 38.036591], [0.002788, 5.593087, 46.001824], [2.797045, 2.805896, 30.067401], [2.797129, 2.805896, 38.032634], [2.797213, 2.805896, 45.997867], [5.601021, 0.0, 24.095462], [5.601105, 0.0, 32.060695], [5.601189, 0.0, 40.025928], [2.800521, 2.8005, 24.095462], [2.800605, 2.8005, 32.060695], [2.800689, 2.8005, 40.025928], [2.8005, 2.8005, -0.0], [5.601063, 0.0, 28.078079], [5.601147, 0.0, 36.043312], [5.601231, 0.0, 44.008545], [2.800563, 2.8005, 28.078079], [2.800647, 2.8005, 36.043312], [2.800731, 2.8005, 44.008545], [2.800581, 5.600991, 26.08674], [2.800665, 5.600991, 34.051973], [2.800749, 5.600991, 42.017206], [5.601037, 2.800346, 26.08685], [5.601121, 2.800346, 34.052083], [5.601205, 2.800346, 42.017316], [2.800461, 9e-06, 22.104184], [2.800545, 9e-06, 30.069417], [2.800629, 9e-06, 38.03465], [2.800713, 9e-06, 45.999883], [5.60109, 2.800654, 30.069307], [5.601174, 2.800654, 38.03454], [5.601258, 2.800654, 45.999773]]}, "structure_after_relaxing_A": {"symbols": ["O", "O", "O", "O", "O", "O", "O", "O", "O", "O", "O", "O", "O", "O", "O", "O", "O", "O", "O", "O", "O", "O", "O", "O", "O", "O", "O", "O", "O", "O", "O", "O", "O", "Ti", "Ti", "Ti", "Ti", "Ti", "Ti", "Ti", "Ti", "Ti", "Ti", "Ti", "Ba", "Ba", "Ba", "Ba", "Ba", "Ba", "Ba", "Ba", "Ba", "Ba", "Ba", "O", "O", "O", "O", "O", "O", "O", "O", "O", "O", "O", "O", "O", "O", "O", "O", "O", "O", "O", "O", "O", "O", "O", "O", "O", "O", "O", "O", "O", "O", "O", "O", "O", "O", "O", "O", "O", "O", "O", "Ta", "Ta", "Ta", "Nb", "Nb", "Nb", "Nb", "Nb", "Nb", "Nb", "Ta", "Ta", "Ta", "K", "K", "K", "Ag", "Ag", "Ag", "K", "K", "K", "K", "Ag", "Ag", "Ag"], "cell": [[5.601, 0.0, 0.0], [0.0, 5.601, 0.0], [0.000273, 0.0, 47.991161]], "positions": [[1.424961, 1.390556, 0.008446], [1.400261, 1.400269, 8.037843], [1.411684, 1.448253, 16.072741], [4.200761, 1.400231, 8.037905], [4.188066, 1.448246, 16.07277], [1.421443, 4.205199, 0.008912], [1.400239, 4.200769, 8.037843], [1.389865, 4.248407, 16.073691], [4.200739, 4.200731, 8.037905], [4.209847, 4.248413, 16.073694], [5.59468, 5.60026, 2.05488], [5.601001, 5.3e-05, 10.047343], [-0.001198, -2e-05, 18.081491], [2.800347, 2.799907, 1.978897], [2.800499, 2.800553, 10.047343], [2.79921, 2.799981, 18.086265], [1.362299, 1.394418, 4.022688], [1.400261, 1.400269, 12.056842], [1.371617, 1.359053, 20.083835], [4.1509, 1.415961, 4.023674], [4.200761, 1.400231, 12.05678], [4.225923, 1.359086, 20.083563], [1.361597, 4.204851, 4.022501], [1.400239, 4.200769, 12.056842], [1.40647, 4.139809, 20.078544], [4.149879, 4.183558, 4.023394], [4.200739, 4.200731, 12.05678], [4.190971, 4.139855, 20.078211], [5.590902, 5.600553, 6.057321], [5.600999, 5.600947, 14.06628], [2.791045, 2.800199, 6.024964], [2.800501, 2.800447, 14.06628], [2.799129, 2.791224, 22.137521], [5.508004, 5.60031, 47.880064], [5.601, 0.0, 8.037874], [5.600387, 5.525584, 16.071879], [2.8005, 2.8005, 8.037874], [2.799888, 2.725949, 16.063404], [0.073615, -0.000198, 3.97665], [5.601, 0.0, 12.056811], [-0.00184, 0.101592, 20.073595], [2.869078, 2.800392, 4.062986], [2.8005, 2.8005, 12.056811], [2.79871, 2.903115, 20.057762], [2.801552, 5.600471, 2.022633], [2.800479, 2.8e-05, 10.047343], [2.7993, 0.010102, 18.102693], [5.593128, 2.799609, 2.017841], [5.601021, 2.800528, 10.047343], [5.599791, 2.806385, 18.073985], [2.809605, 6.1e-05, 6.038968], [2.800521, 5.600972, 14.06628], [0.010737, 2.800383, 6.038594], [5.600979, 2.800472, 14.06628], [5.598845, 2.820884, 22.019299], [1.393471, 1.394758, 24.102914], [1.400207, 1.399607, 32.058125], [1.413436, 1.379203, 40.024273], [4.204853, 1.396585, 24.106679], [4.199737, 1.398367, 32.053845], [4.189488, 1.378691, 40.019986], [4.243198, 1.386852, 0.017125], [1.384143, 4.181516, 24.108347], [1.401474, 4.202633, 32.067545], [1.393147, 4.179976, 40.026248], [4.214084, 4.1792, 24.112498], [4.201003, 4.201393, 32.063265], [4.211312, 4.179128, 40.019254], [4.240612, 4.213475, 0.018368], [5.599831, -0.006944, 26.100467], [5.59859, 0.007912, 34.050032], [5.603124, -0.014943, 42.008264], [2.78319, 2.794005, 26.106506], [2.804165, 2.795104, 34.053989], [2.818973, 2.799765, 42.011503], [1.377515, 1.408195, 28.093342], [1.401216, 1.400193, 36.045839], [1.421717, 1.388671, 44.005814], [4.177358, 1.386544, 28.092966], [4.199208, 1.399339, 36.050174], [4.220535, 1.409868, 43.991928], [1.378436, 4.188936, 28.089538], [1.402086, 4.201661, 36.036449], [1.41935, 4.208781, 44.006678], [4.175228, 4.211375, 28.088731], [4.200078, 4.200807, 36.040784], [4.215373, 4.194152, 43.994912], [-0.003573, 5.58776, 22.131531], [0.000301, 5.592887, 30.079197], [0.002704, 5.593087, 38.036591], [5.59295, 5.596219, 45.996134], [2.78515, 2.802916, 30.075713], [2.797129, 2.805896, 38.032634], [2.85365, 2.799412, 45.974635], [5.599048, 0.026422, 24.103666], [5.601105, 0.0, 32.060695], [5.593264, 0.064308, 40.028983], [2.798293, 2.825787, 24.094669], [2.800605, 2.8005, 32.060695], [2.791124, 2.860901, 40.008453], [2.725091, 2.801394, 47.925405], [0.062898, 5.600093, 28.086238], [5.601147, 0.0, 36.043312], [5.519704, 5.602234, 44.013443], [2.867798, 2.799842, 28.082315], [2.800647, 2.8005, 36.043312], [2.716042, 2.801879, 43.972641], [2.813491, 0.004621, 26.097808], [2.800665, 5.600991, 34.051973], [2.779899, 0.014753, 42.008668], [0.028236, 2.810135, 26.152437], [5.601121, 2.800346, 34.052083], [5.560069, 2.825191, 42.012595], [2.798236, 0.021459, 22.022307], [2.813642, 5.600508, 30.077031], [2.800629, 9e-06, 38.03465], [2.760355, 5.602607, 45.997457], [0.024158, 2.799932, 30.086032], [5.601174, 2.800654, 38.03454], [5.528217, 2.793576, 46.038056]]}}, "run_times": ["r²SCAN relaxation of a strained layer in the DFT code, 4 runs (20 atoms): 22 to 112 s each on 16 vCPUs (AMD EPYC, Intel Xeon).", "r²SCAN bands and permittivity of a strained layer in the DFT code, 2 runs (20 atoms): 47 to 146 s each on 16 vCPUs (AMD EPYC, Intel Xeon).", "r²SCAN, HSE06, dielectric-dependent hybrid and spin–orbit levels of a strained layer in the DFT code, 2 runs (20 atoms): 85 to 190 s each on 16 vCPUs (AMD EPYC, Intel Xeon).", "r²SCAN relaxation of the superlattice (120 atoms): 557 s on 16 vCPUs (Intel Xeon).", "r²SCAN relaxation of the superlattice (120 atoms): 478 s on 16 vCPUs (Intel Xeon)."]}